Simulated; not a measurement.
{"formula": "Ag2Hg2Te3O12", "space_group": "P2_1/c", "property": "spin–orbit splittings at the band edges", "method": {"name": "r²SCAN with spin–orbit coupling", "program": "dft", "known_error": "In our tests on 11 semiconductors with no atom heavier than tellurium, r²SCAN's split-off energies were typically 5% under the measured ones (in Carrier and Wei, arXiv:cond-mat/0403409), while its gaps are usually too narrow, and its spin splittings have had only one test against measurement (Sakano et al., arXiv:1205.3005)."}, "notes": ["The bands, and so the gap, were made self-consistent with spin–orbit coupling, with no atom moved.", "The crystal has an inversion, which with time reversal keeps every level twofold, so no band's spins are split.", "The remaining notes are on the crystal's structure and ground state.", "r²SCAN puts Cu's and Ag's filled d levels too high, so such a compound's gap is typically 0.8 to 1.5 eV too narrow, and can close."], "caution": "Some of these results are doubtful; see the notes after them.", "values": {"r²SCAN_gap_without_the_coupling_eV": 0.55, "r²SCAN_gap_with_the_coupling_eV": 0.5, "valence_top_at": "Γ", "conduction_bottom_at": "Γ", "valence_spin_splitting_meV": 0, "valence_spin_splitting_coefficient_α_eV_Å": 0, "conduction_spin_splitting_meV": 0, "conduction_spin_splitting_coefficient_α_eV_Å": 0}, "structure": {"cell": {"a": 6.496, "b": 6.185, "c": 14.323, "beta": 113.15}, "sites": [["Ag", "4e", 0.1017, 0.1365, 0.2923], ["Hg", "4e", 0.2965, 0.5438, 0.1008], ["Te", "2a", 0, 0, 0], ["Te", "4e", 0.4081, 0.5951, 0.3933], ["O", "4e", -0.0025, 0.218, 0.4433], ["O", "4e", 0.1183, 0.6311, 0.4065], ["O", "4e", 0.2623, 0.0324, 0.7674], ["O", "4e", 0.2924, 0.061, 0.108], ["O", "4e", 0.3983, 0.614, 0.8513], ["O", "4e", 0.449, 0.1865, 0.9626]], "relaxed_in": "r²SCAN", "starting_structure": "a measured one from the Crystallography Open Database"}, "ground_state": {"method": "r²SCAN", "program": "dft", "energy_above_hull_meV_per_atom": 0, "magnetic_order": "none"}, "notes_on_the_results": {"notes": ["Without the coupling, the valence edge at Γ has three levels within 159 meV. With it, the second pair of levels there lies 55 meV lower than the first, and the third 226 meV lower. The closest fit to one threefold level has a split-off energy of 158 meV. That doesn't count as a value, since without the coupling another level lies only 50 meV beyond them, and may be among those pairs.", "Without the coupling, the conduction edge isn't a threefold level that lies clear of the other bands, so it gets no split-off energy.", "The remaining notes are on the crystal's structure and ground state.", "The ground state's band edges weren't searched for again with spin–orbit coupling, so its gap with that may be too wide."]}, "run_times": {"this_property": ["r²SCAN+SOC single point with band energies (38 atoms, 32 k-points, with a search for the band edges over many further k-points): 57 s on 16 vCPUs (AMD EPYC)."]}}